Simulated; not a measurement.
{"formula": "Hf2(CN2)N2", "space_group": "P-3m1", "property": "shifts of the vibrations at Γ with pressure", "method": {"name": "harmonic modes at Γ, from force constants by perturbation theory in r²SCAN, in cells with 2% less and more volume, with the shape and atoms relaxed", "program": "The DFT code, with our own scripts for the modes and their slopes", "known_error": "In our tests on 14 insulators without moments, half of 62 measured slopes, all under 10 cm⁻¹ per GPa, were met within 0.4, and nine in ten within 1.1."}, "notes": ["A Grüneisen parameter is −d ln ν/d ln V, and a slope is that times the frequency over the bulk modulus, both at zero pressure and 0 K.", "In our tests, two codes' Grüneisen parameters differed by up to 0.15 for lines above 170 cm⁻¹, and mostly by up to 0.4 for those from 90 to 150, and none under 90 was compared. For a line near 90 cm⁻¹ that pressure softens fast, they were −5.9 and −4.4.", "Polar modes are taken at their transverse frequencies.", "The values leave out spin–orbit coupling.", "The remaining notes are on the crystal's structure and ground state.", "The gap in r²SCAN is typically 20 to 30% too narrow, by our tests."], "values": {"highest_mode_slope_cm-1_per_GPa": 5.9, "highest_mode_gruneisen_parameter": 0.5, "least_gruneisen_parameter_of_modes_from_50_cm-1": -0.25, "modes": [{"frequency_cm-1": 116, "symmetry": "Eg", "allowed_in": "Raman", "gruneisen_parameter": 0.1, "slope_cm-1_per_GPa": 0.1, "kinetic_energy_and_motion": "Hf 94%"}, {"frequency_cm-1": 162, "symmetry": "Eu", "allowed_in": "infrared", "gruneisen_parameter": 4.2, "slope_cm-1_per_GPa": 3.8, "kinetic_energy_and_motion": "N 61%, C 28%; shifts CN₂ groups"}, {"frequency_cm-1": 191, "symmetry": "Eg", "allowed_in": "Raman", "gruneisen_parameter": 1.67, "slope_cm-1_per_GPa": 1.8, "kinetic_energy_and_motion": "N 96%; turns CN₂ groups"}, {"frequency_cm-1": 205, "symmetry": "A1g", "allowed_in": "Raman", "gruneisen_parameter": 0.74, "slope_cm-1_per_GPa": 0.8, "kinetic_energy_and_motion": "Hf 100%"}, {"frequency_cm-1": 272, "symmetry": "A2u", "allowed_in": "infrared", "gruneisen_parameter": 2.68, "slope_cm-1_per_GPa": 4.1, "kinetic_energy_and_motion": "N 65%, C 21%; shifts CN₂ groups"}, {"frequency_cm-1": 561, "symmetry": "A2u", "allowed_in": "infrared", "gruneisen_parameter": 0.54, "slope_cm-1_per_GPa": 1.7, "kinetic_energy_and_motion": "N 93%; stretches Hf–N"}, {"frequency_cm-1": 586, "symmetry": "Eu", "allowed_in": "infrared", "gruneisen_parameter": 1.51, "slope_cm-1_per_GPa": 5.0, "kinetic_energy_and_motion": "N 94%; stretches Hf–N"}, {"frequency_cm-1": 615, "symmetry": "A1g", "allowed_in": "Raman", "gruneisen_parameter": 0.73, "slope_cm-1_per_GPa": 2.5, "kinetic_energy_and_motion": "N 100%; stretches Hf–N"}, {"frequency_cm-1": 642, "symmetry": "Eu", "allowed_in": "infrared", "gruneisen_parameter": -0.25, "slope_cm-1_per_GPa": -0.9, "kinetic_energy_and_motion": "C 69%, N 31%; bends CN₂ groups"}, {"frequency_cm-1": 668, "symmetry": "Eg", "allowed_in": "Raman", "gruneisen_parameter": 1.4, "slope_cm-1_per_GPa": 5.2, "kinetic_energy_and_motion": "N 98%; stretches Hf–N"}, {"frequency_cm-1": 1332, "symmetry": "A1g", "allowed_in": "Raman", "gruneisen_parameter": 0.45, "slope_cm-1_per_GPa": 3.4, "kinetic_energy_and_motion": "N 100%; stretches C–N symmetrically"}, {"frequency_cm-1": 2112, "symmetry": "A2u", "allowed_in": "infrared", "gruneisen_parameter": 0.5, "slope_cm-1_per_GPa": 5.9, "kinetic_energy_and_motion": "C 71%, N 29%; stretches C–N antisymmetrically"}], "bulk_modulus_GPa": 179, "percent_change_of_axes_for_1_percent_of_volume": {"a": 0.37, "c": 0.26}}, "structure": {"cell": {"a": 3.515, "c": 8.04}, "sites": [["Hf", "2d", "1/3", "2/3", 0.3358], ["C", "1a", 0, 0, 0], ["N", "2c", 0, 0, 0.1524], ["N", "2d", "1/3", "2/3", 0.6057]], "relaxed_in": "r²SCAN", "starting_structure": "a calculated one, made by putting other elements into a structure from the Materials Project or the Crystallography Open Database and relaxing it with the learned potential PET-OMat"}, "ground_state": {"method": "r²SCAN", "program": "dft", "energy_above_hull_meV_per_atom": 0, "magnetic_order": "none"}, "notes_on_the_results": {"notes": ["A separate calculation of its harmonic spectrum, by frozen waves, found no imaginary mode at its own wavevectors."]}, "run_times": {"this_property": ["r²SCAN relaxation in a fixed cell, 5 runs (7 atoms, 540 k-points): from 9 s (1 step) to 21 s (4 steps) on 4 vCPUs (AMD EPYC), summing to 76 s.", "r²SCAN DFPT Γ-point phonons with their ground state, 3 runs (7 atoms, 144 k-points): 10 to 12 s each on 16 vCPUs (AMD EPYC), summing to 33 s.", "Together these used 14 vCPU-minutes."]}}